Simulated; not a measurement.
{"formula": "Rb2AgF6", "space_group": "C2/m", "property": "relaxed structure and formation energy", "method": {"name": "r²SCAN", "program": "dft", "known_error": "On oxides and halides in our tests, it missed measured formation enthalpies by 0.07 eV per atom and volumes by 1% on average. Its competing phases and elements may have used any of our builds. Put on one zero, their energies agreed within 0.13 meV per atom in nine of ten, but about one magnetic run in fifty ended in another state."}, "notes": ["A learned potential took the relaxation's first steps, and DFT finished it. No distortion of lower symmetry was looked for, except any that an order of spins or orbitals brings, so the crystal may be unstable against one.", "The hull is built from a list of measured and predicted phases of these elements, in the same method. Most of those were relaxed by a learned potential and then loosely by DFT, which in a few left the potential's cell as it was.", "In our tests the cohesive energies of 22 transition metals missed by 0.4 eV per atom on average, and a compound carries its elements' errors in proportion.", "A label such as F1 counts that element's sites, in the structure's order.", "The formation energy is relative to bcc Rb, fcc Ag and F₂ molecules.", "Its gap is called direct or indirect in the zone of the magnetic cell, which is twice as large as the crystal's primitive cell and folds its bands.", "r²SCAN can choose the wrong magnetic order, or give one to a crystal that really has none."], "caution": "Some of these results are doubtful; see the notes after them.", "values": {"formation_energy_eV_per_atom": -2.02, "energy_above_hull_meV_per_atom": 0, "cohesive_energy_eV_per_atom": 3.09, "band_gap_eV": 0.69, "gap_is_direct": false, "least_direct_gap_eV": 0.7, "density_g_per_cm3": 4.4, "volume_Å3_per_atom": 16.48, "magnetic_order": "antiferromagnetic", "kind_of_order_is_decided_in_this_method": true, "net_moment_μB_per_formula_unit": 0.0, "dimensions_of_bonding": 3, "is_polar": false, "nearest_neighbours_Å": {"Ag–F": 1.93, "Rb–F": 2.89}, "neighbours": {"Rb": "12 F at 2.89 to 3.07 Å [RbF₁₂ anticuboctahedron]", "Ag": "6 F (4 at 1.93 and 2 at 2.10 Å) [AgF₆ octahedron, angles 86 to 94°]", "F1": "1 Ag at 2.10 Å and 4 Rb (1 at 2.89 and 3 at 2.94 Å)", "F2": "1 Ag at 1.93 Å and 4 Rb at 2.99 to 3.07 Å"}, "shortest_distances_of_other_pairs_Å": {"Rb–Ag": 3.7, "Rb–Rb": 3.94}, "lowest_mixture_of_other_formulas": [{"formula": "Rb3AgF7", "space_group": "P4/mbm", "share_of_atoms": 0.611, "formation_energy_eV_per_atom": -2.163, "structure_is_from": "Alexandria"}, {"formula": "RbAgF5", "space_group": "C2/m", "share_of_atoms": 0.389, "formation_energy_eV_per_atom": -1.688, "structure_is_from": "our own calculations"}], "energy_above_that_mixture_meV_per_atom": -42}, "structure": {"cell": {"a": 10.555, "b": 5.853, "c": 4.801, "beta": 90.04}, "sites": [["Rb", "4i", 0.3285, 0, 0.7148], ["Ag", "2a", 0, 0, 0], ["F", "4i", 0.1721, 0, 0.2212], ["F", "8j", 0.0737, 0.2379, 0.7748]], "relaxed_in": "r²SCAN", "before_relaxation": {"source": "a calculated one from the Alexandria database", "space_group": "C2/m", "cell": {"a": 10.797, "b": 5.998, "c": 4.954, "beta": 90.67}, "sites": [["Rb", "4i", 0.3275, 0, 0.7188], ["Ag", "2a", 0, 0, 0], ["F", "4i", 0.1737, 0, 0.2202], ["F", "8j", 0.073, 0.2378, 0.7781]]}}, "notes_on_the_results": {"notes": ["Another structure of this formula, one built by analogy with a form of Cs₂AgF₆, in space group I4/mmm, lies 8 meV per atom above the crystal.", "The relaxed crystal is itself among the listed phases, one from OQMD.", "Without a U, the gap in r²SCAN of a compound with moments on an open d shell can be several times too narrow."]}, "run_times": {"relaxation_and_ground_state": ["The learned potential PET-MAD, first guess at the structure, which DFT may not use (9 atoms): 17 s on 4 vCPUs (AMD EPYC).", "r²SCAN single point, 10 runs: from 9 s (9 atoms, 90 k-points, light settings) to 21 s (18 atoms, 48 k-points, spin-polarised, light settings) on 4 vCPUs (Intel Xeon), summing to 2.4 min.", "r²SCAN single point, 4 runs (spin-polarised): from 10 s (18 atoms, 64 k-points, light settings) to 21 s (18 atoms, 128 k-points) on 16 vCPUs (Intel Xeon), summing to 56 s.", "r²SCAN relaxation (9 atoms, 120 k-points, spin-polarised, 9 steps): 13 s on 16 vCPUs (Intel Xeon).", "r²SCAN single point with band energies, 2 runs (18 atoms, 128 k-points, spin-polarised): 27 s (bands at 40 k-points) and 51 s (bands at 149 k-points) on 16 vCPUs (Intel Xeon).", "Together these used 50 vCPU-minutes."]}}